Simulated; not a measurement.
{"formula": "Na3Ca2NbSe6", "space_group": "C2/m", "property": "electric field gradients and quadrupole couplings", "method": {"name": "r²SCAN+rVV10", "program": "dft", "known_error": "In our tests on 74 crystals, 83 quadrupole couplings of various elements lay typically 10% from the measured ones, and within 25% four times in five, though small ones can be far off."}, "notes": ["The gradients are for atoms at rest. Vzz is the tensor's principal value of largest size. A coupling is the size of eQVzz/h, for the isotope's tabulated quadrupole moment Q (Stone, IAEA, INDC(NDS)-0833, 2021). A site's number counts its element's sites in the structure's order."], "caution": "The crystal's structure or ground state is in some doubt; see the notes after the results.", "structure": {"cell": {"a": 7.036, "b": 12.19, "c": 7.169, "beta": 109.31}, "sites": [["Na", "2a", 0, 0, 0], ["Na", "4g", 0, 0.328, 0], ["Ca", "4h", 0, 0.1664, 0.5], ["Nb", "2d", 0, 0.5, 0.5], ["Se", "4i", 0.2748, 0, 0.7258], ["Se", "8j", 0.2281, 0.348, 0.7283]], "relaxed_in": "r²SCAN+rVV10", "starting_structure": "a calculated one from the Alexandria database"}, "values": {"sites": {"Na1": {"Vzz_1e21_V_per_m2": 0.88, "asymmetry": 0.19, "Vzz_axis": "towards a neighbouring Se", "isotope": "23Na", "quadrupole_coupling_size_MHz": 2.21, "highest_NQR_line_MHz": 1.11}, "Na2": {"Vzz_1e21_V_per_m2": -0.44, "asymmetry": 0.0, "Vzz_axis": "towards a neighbouring Se", "isotope": "23Na", "quadrupole_coupling_size_MHz": 1.12, "highest_NQR_line_MHz": 0.559}, "Ca": {"Vzz_1e21_V_per_m2": 0.171, "asymmetry": 0.0, "isotope": "43Ca", "quadrupole_coupling_size_MHz": 0.169, "highest_NQR_line_MHz": 0.036}, "Nb": {"Vzz_1e21_V_per_m2": -2.01, "asymmetry": 0.47, "isotope": "93Nb", "quadrupole_coupling_size_MHz": 15.5, "highest_NQR_line_MHz": 2.54}, "Se1": {"Vzz_1e21_V_per_m2": 7.63, "asymmetry": 0.1}, "Se2": {"Vzz_1e21_V_per_m2": 9.25, "asymmetry": 0.14}}}, "ground_state": {"method": "r²SCAN+rVV10", "program": "dft", "energy_above_hull_meV_per_atom": 29, "magnetic_order": "none"}, "notes_on_the_results": {"notes": ["The remaining notes are on the crystal's structure and ground state.", "At its size, the gap in r²SCAN+rVV10 is typically 20 to 40% too narrow, by our tests, and can be under half the real one."]}, "run_times": {"this_property": ["r²SCAN+rVV10 single point with electric field gradients (12 atoms, 135 k-points): 18 s on 16 vCPUs (Intel Xeon)."]}}